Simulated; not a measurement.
{"material": "amorphous C₉₅H₅ at 3.254 g/cm³", "family": "covalent amorphous films", "design": {"base": "C", "second": "H", "second_percent": 5, "third": null, "third_percent": 0, "fourth": null, "fourth_percent": 0, "packing": 96}, "nominal_atomic_percent": {"C": 95.0, "H": 5.0}, "method": "Learned potentials (NEPs) cooled 6 melts of about 104 atoms (starting temperature 4000 K) at 35 to 560 K/ps, at the design's density. Of several coolings of each, the amorphous one of lowest energy was annealed by the learned potential PET-MAD. The amorphous ones were 6 from NEP89. r²SCAN+rVV10 then relaxed each glass's atoms at 0 K. Springs hindered gas molecules from forming while it was hot, and where there is Si they also hinder any O from bonding to C or H. The density is an input. So fast a quench leaves far more dangling bonds than a real film has, and the composition may really crystallise or unmix. VASP then calculated the cells in r²SCAN+rVV10 at one k-point, without spin. A cell counts as relaxed if no force is over 0.15 eV/Å. A learned potential proposes how the ions follow a strain or a field, and directions in which it slides are pinned. That can leave one cell's modulus a fifth too high. The moduli are Voigt's averages, an upper bound. Neighbours are counted within 0.4 Å of the sum of their covalent radii but not across four-membered rings, and their means are over the atoms other than hydrogen. The mean bond length averages each kind of bond's median, and leaves out bonds to hydrogen. The formation energy is from the elements' crystals and molecules, whose runs had their own cutoff and k-meshes, with no correction. The electrons' responses are plain r²SCAN's. The spectrum is of independent electrons on a finer mesh, with the empty bands raised by HSE06's shift. The index is at 633 nm, from ε∞ in a finite field, with that spectrum's dispersion. A defect's absorption can pull a cell's index below √ε∞.", "check_against_measurements": {"summary": "Against measurements on deposited films, at their measured densities, this method's mean error, and its root-mean-square error in a change, were: Young's modulus 15% high and 31% (9 cases, and 4 with no value); index 31% high and 76% (10 cases, and 7 with no value); dielectric constant κ 4% low and 23% (13 cases, and 1 with no value). Over amorphous materials of all sorts, they were 1% high and 2% for 50 bond lengths, and 1% high and 13% for 53 coordination numbers. The index did no better than predicting no change. No formation energy or thermal conductivity was compared.", "properties": {"Young's modulus": {"bar": "missed, with an error in a change of 31%, against a bar of 22% and 143% for predicting no change", "least_change_taken_as_resolved": "37%"}, "dielectric constant κ": {"bar": "missed, with an error in a change of 23%, against a bar of 15% and 40% for predicting no change", "least_change_taken_as_resolved": "27%"}, "mean bond length": {"bar": "missed, with an error in a change of 2.7% among films, against a bar of 2% and 22% for predicting no change", "least_change_taken_as_resolved": "4%"}, "mean coordination number": {"bar": "missed, with an error in a change of 13% (15% among films), against a bar of 10% and 69% for predicting no change", "least_change_taken_as_resolved": "17%"}}, "failed": {"refractive index": "an error in a change of 76%, against a bar of 3.5% and 18% for predicting no change"}}, "caution": "Some of these results are doubtful; see the notes after them.", "density_g_per_cm3": {"mean": 3.254, "standard_error": 0.0, "cells": 6}, "youngs_modulus_gpa": {"mean": 814.031, "standard_error": 15.452, "cells": 6}, "mean_coordination": {"mean": 3.818, "standard_error": 0.021, "cells": 6}, "mean_bond_length_angstrom": {"mean": 1.516, "standard_error": 0.003, "cells": 6}, "formation_energy_ev_per_atom": {"mean": 0.591, "standard_error": 0.018, "cells": 6}, "pressure_gpa": {"mean": 19.89, "standard_error": 2.11, "cells": 6}, "reuss_lower_bound_on_youngs_modulus_gpa": 797.402, "neighbours": {"C": {"C": {"number": 3.764, "median_distance_angstrom": 1.516}, "H": {"number": 0.054, "median_distance_angstrom": 1.083}}, "H": {"C": {"number": 1.0, "median_distance_angstrom": 1.083}}}, "notes_on_the_results": {"remarks": ["Cell 1 gave no response to a field. Its gap in r²SCAN is under 0.25 eV, which is too narrow for a finite field.", "Cell 3 gave no response to a field. Its gap in r²SCAN is under 0.25 eV, which is too narrow for a finite field.", "Cell 4 gave no response to a field. Its gap in r²SCAN is under 0.25 eV, which is too narrow for a finite field.", "Cell 2's response to a field is kept, but is doubtful. Its gap in r²SCAN is under 0.25 eV on the spectrum's finer mesh, and defect levels often inflate such a cell's ε∞, which here is 9.1.", "HSE06's highest filled and lowest empty levels at Γ, which may be a defect's, lie 0.38, 0.88, 0.46, 0.48 eV apart in the cells. It puts the six levels on each side of the gap 0.78 eV further apart, on average, than r²SCAN does."]}, "run_times": ["melt and quenches on learned NEPs in LAMMPS, and an anneal on PET-MAD-S 1.6, 6 runs (101 to 106 atoms): 6,155 to 6,632 s each on 4 vCPUs (AMD EPYC).", "r²SCAN+rVV10 relaxation in VASP, 6 runs (101 to 106 atoms): 161 to 1,850 s each on 16 vCPUs (AMD EPYC, Intel Xeon).", "r²SCAN response to a field in VASP, with no result, 3 runs: 66 to 185 s each on 16 vCPUs (AMD EPYC, Intel Xeon).", "r²SCAN+rVV10 elastic constants in VASP, 6 runs (101 to 106 atoms): 411 to 1,973 s each on 16 vCPUs (AMD EPYC, Intel Xeon).", "HSE06 levels in VASP, 4 runs (101 to 106 atoms): 52 to 277 s each on 16 vCPUs (AMD EPYC).", "r²SCAN optical spectrum in VASP, 4 runs (101 to 106 atoms): 226 to 703 s each on 16 vCPUs (AMD EPYC).", "r²SCAN response to a field in VASP (102 atoms): 1,029 s on 16 vCPUs (Intel Xeon).", "r²SCAN+rVV10 force constants in VASP (102 atoms): 640 s on 16 vCPUs (AMD EPYC)."]}